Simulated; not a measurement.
{"formula": "SnTe", "space_group": "Fm-3m", "property": "the optical frequencies, with the atoms that move in each", "method": {"name": "lattice dynamics at Γ, starting from the crystal as relaxed in r²SCAN0", "program": "our DFT code", "run_in": "r²SCAN0", "as_run": ["Our DFT code calculated the vibrations at Γ by perturbation theory in r²SCAN0, for the relaxed crystal."], "by_quantity": ["highest phonon at Γ without LO–TO splitting: r²SCAN0; negative for an imaginary frequency, so the structure is unstable in this method"], "in_general": "The harmonic frequencies at the zone centre of the primitive cell are calculated in the ground state's own method and magnetic order, for a metal or an insulator. They leave out the longitudinal shift, anharmonicity and the rest of the zone, so they can't show that a crystal is stable. Against 15 or more crystals' measurements, r²SCAN's and HSE06's highest frequency was typically 2 or 3% off, more if soft. Our DFT code gives the force constants, or VASP the forces on displaced atoms, from which our own scripts take them. The scripts impose the crystal's symmetry and the acoustic sum rule, and find the modes."}, "notes": ["Our DFT code calculated the vibrations at Γ by perturbation theory in r²SCAN0, for the relaxed crystal."], "caution": "Some of these results are doubtful; see the notes after them.", "structure": {"cell": {"a": 6.351}, "sites": [["Sn", "4a", 0, 0, 0], ["Te", "4b", 0.5, 0.5, 0.5]], "relaxed_in": "r²SCAN0", "starting_structure": "a measured one from the Crystallography Open Database"}, "values": {"lowest_optical_vibration_at_Γ_in_cm⁻¹": -71, "highest_vibration_at_Γ_without_the_longitudinal_shift_in_cm⁻¹": -71}, "notes_on_the_results": {"notes": ["Optical vibrations at Γ in cm⁻¹: 71i (×3). Its kinetic energy is 52% Sn and 48% Te. In a polar crystal these are the transverse frequencies.", "An imaginary frequency means that in r²SCAN0 the crystal would distort along that vibration. Moving the atoms along the vibration at 71i cm⁻¹ would lower the space group to I4mm, R3m or Imm2, or further, depending on how its components are combined.", "With an imaginary vibration, no element's frequency in step with its copies is given, nor the root mean square of all."], "on_the_method": {"caveats": ["An imaginary frequency means that in r²SCAN0 the crystal would distort along that vibration."]}}, "run_times": {"this_calculation": ["Our DFT code, r²SCAN0 DFPT Γ-point phonons with their ground state (2 atoms, 9×9×9 k-mesh): 97 s on 32 vCPUs (Intel Xeon)."]}}